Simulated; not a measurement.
{"formula": "SrMgPd2Ga4", "space_group": "R-3m", "property": "optical response and colour of a metal", "method": {"name": "r²SCAN", "program": "dft", "known_error": "In our tests on 21 metals, its reflectance near 633 nm missed the measured one by 4 percentage points in the median, but by 19 to 28 in copper, TiN and AuAl₂, and in an earlier test by 38 in VN."}, "notes": ["The spectrum is that of independent particles, without local fields or spin–orbit coupling. The free electrons' damping isn't calculated, but taken as 0.1 eV. The transitions between bands are smeared by 0.1 eV, and their lifetimes, which would smooth peaks and dips, are left out.", "A reflectance is a flat surface's at normal incidence, and the colour is that of its mirror reflection in daylight. They and ε are means over polarisations. The film is free-standing and has that mean ε, and the sunlight is AM1.5G. The sphere is far smaller than the wavelength, and a value for a range is a mean over photon energy. The dip is the lowest clear local minimum from 390 to 750 nm, and its place is only rough.", "The lowest plasmon is taken as the first energy at which ε₁ rises through zero with an ε₂ under 2, or under 5 if that zero is sharp. The strongest peak of energy loss can lie far higher. Over 8 eV ε₁ often grazes zero, so the plasmon can be many eV wide, and another zero could have counted. Its energy hasn't been tested against measurement."], "values": {"unscreened_plasma_energy_of_free_electrons_eV": 5.0, "least_unscreened_plasma_energy_over_polarisations_eV": 2.94, "polarisation_of_plasmon_and_onset": "across c", "lowest_plasmon_eV": 12.73, "interband_onset_eV": null, "reflectance_percent": {"450 nm": 41, "550 nm": 49, "633 nm": 56, "650 nm": 56}, "permittivity_at_633_nm": {"ε1": -3.4, "ε2": 13}, "dip_in_reflectance": {"wavelength_nm": 470, "reflectance_percent": 40}, "interband_ε2": {"0.5 eV": 37, "0.75 eV": 29, "1 eV": 32, "1.25 eV": 16, "1.5 eV": 12, "2 eV": 12, "3 eV": 14, "5 eV": 6.3}, "plasmonic_quality_−ε1/ε2_at_633_nm": 0.26, "colour_CIELAB": {"L*": 75, "a*": 5, "b*": 9, "C*": 10}, "sunlight_absorbed_by_an_opaque_piece_percent": 41, "daylight_through_a_10_nm_film_percent": 37, "width_of_hyperbolic_range_eV": 0.0, "absorption_of_a_small_sphere_in_water_um2_per_um3": {"400 to 700 nm": 20, "700 to 1350 nm": 6.4}, "mean_interband_ε2_from_800_to_2500_nm": 24}, "structure": {"cell": {"a": 4.324, "c": 29.244}, "sites": [["Sr", "3a", 0, 0, 0], ["Mg", "3b", 0, 0, 0.5], ["Pd", "6c", 0, 0, 0.221], ["Ga", "6c", 0, 0, 0.1191], ["Ga", "6c", 0, 0, 0.4046]], "relaxed_in": "r²SCAN", "starting_structure": "a calculated one from the Alexandria database"}, "ground_state": {"method": "r²SCAN", "program": "dft", "energy_above_hull_meV_per_atom": 104, "magnetic_order": "none"}, "notes_on_the_results": {"notes": ["The free electrons' plasma energy is 5.00 eV (5.8 across c and 2.9 along c). The plasmon is given for light polarised across c, where the crystal conducts best. That polarisation's ε₁ first rises through zero at 2.52 eV, but with an ε₂ of 8.3 that is too damped to count as a plasmon. The lowest zero that is sharp, or has little loss, is the plasmon at 12.73 eV.", "Up to 8 eV, the mean ε₂ of the transitions between bands has a local peak of 14 at 3.2 eV. For light polarised across c, the ε₂ of the transitions between bands is already over 1 at 0.3 eV, the lowest energy that is looked at, so no onset is given. A clear window, in which it stays under 1 just above the plasmon, is looked for only where the plasmon lies under 5 eV.", "At 633 nm, by axis, ε is −7.6 + 12i across c and 5.1 + 15i along c. Depending on the polarisation, it reflects 62% across c and 45% along c, a contrast of 17 points.", "Between 0.5 and 5 eV, a small sphere of it in water absorbs with its most prominent peak at 2.40 eV, where its cross-section for each volume is 25 μm² per μm³ and ε is −1.6 + 8.3i for the polarisation that absorbs most. By 5 eV that cross-section has risen further, to 74. The sphere's plasmon needs ε₁ near −3.5 and a small ε₂.", "From 1.41 eV to 2.52 eV, ε₁ is negative for one polarisation and positive for another, and that is the widest of several such stretches. But to count as hyperbolic it has to be larger in size than ε₂ in both, and no such range is 0.05 eV wide. Within that stretch it comes nearest at 1.64 eV, where ε is −8.6 + 13i across c and 6.8 + 13i along c."]}, "run_times": {"this_property": ["r²SCAN single point with independent-particle optics (8 atoms, 400 k-points, 116 bands, k·p interpolation between the k-points): 75 s on 4 vCPUs (Intel Xeon)."]}}